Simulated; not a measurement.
{"formula": "Tl3Np2TiS6", "space_group": "C2/m", "property": "magnetic ground state among collinear orders", "method": {"name": "r²SCAN", "program": "dft", "known_error": "On compounds of Ce, Yb and the actinides in our tests, it told rightly whether a magnet has a net moment or is an antiferromagnet in 29 of 41, and gave moments to 30 of 43 that have no magnetic order."}, "notes": ["The moments are spins alone, and a site's is that within a sphere whose radius is about 0.4 of its atom's shortest bond.", "A label such as S1 counts that element's sites, in the structure's order.", "The values with spin–orbit coupling rest on a further run, with no atom moved and the spins started along c. All the others leave it out. A small change in an actinide's spin doesn't show that the coupling matters little.", "A partly filled 5f shell has several states in r²SCAN, and a calculation can end in one that is up to 0.1 eV per atom above the lowest, with another gap and another ranking of the magnetic orders.", "The moments on neptunium are the spins alone, without the orbital moment, which opposes the spin and is usually as large or larger. The real moments on neptunium, and their order, may be quite different, or they may vanish.", "r²SCAN puts the filled 5f levels of neptunium too high and the empty ones too low, so the real gap may be much wider than r²SCAN's.", "The ground state's two gaps alone don't show whether spin–orbit coupling has inverted the bands.", "With spin–orbit coupling a gap in r²SCAN is usually too narrow, unless the bands are inverted, so it needn't be nearer the real one than the gap without."], "caution": "Some of these results are doubtful; see the notes after them.", "structure": {"cell": {"a": 6.92, "b": 11.859, "c": 7.808, "beta": 106.28}, "sites": [["Tl", "2a", 0, 0, 0], ["Tl", "4g", 0, 0.3309, 0], ["Np", "4h", 0, 0.1694, 0.5], ["Ti", "2d", 0, 0.5, 0.5], ["S", "4i", 0.2611, 0, 0.6962], ["S", "8j", 0.221, 0.3452, 0.6951]], "relaxed_in": "r²SCAN", "starting_structure": "a calculated one from the Alexandria database"}, "values": {"magnetic_order": "ferromagnetic", "kind_of_order_is_decided_in_this_method": false, "net_moment_μB_per_formula_unit": 9.0, "magnetisation_T": 0.34, "site_moments_μB": {"Np": 3.6, "Ti": 0.9, "S1": -0.04, "S2": -0.03}, "with_spin_orbit": {"sizes_of_spin_moments_μB": {"Np": 3.43, "Ti": 0.92}, "net_spin_moment_μB_per_formula_unit": 8.73}, "without_it_on_the_same_k_points": {"sizes_of_spin_moments_μB": {"Np": 3.6, "Ti": 0.9}, "net_spin_moment_μB_per_formula_unit": 9.0}, "list_of_orders": [{"order": "spins opposed in none of the Np–Ti pairs at 3.92 Å, none of the Np–Np pairs at 3.95 Å and all at 7.81 Å", "energy_meV_per_magnetic_atom": 0.0}, {"order": "parallel spins", "energy_meV_per_magnetic_atom": 0}, {"order": "spins opposed in none of the Np–Ti pairs at 3.92 Å, half of the Np–Np pairs at 3.95 Å and none at 7.81 Å", "energy_meV_per_magnetic_atom": 11.9}, {"order": "spins opposed in all of the Np–Ti pairs at 3.92 Å, half of the Np–Np pairs at 3.95 Å and all at 7.81 Å", "energy_meV_per_magnetic_atom": 21}]}, "ground_state": {"method": "r²SCAN", "program": "dft", "energy_above_hull_meV_per_atom": 43}, "notes_on_the_results": {"notes": ["By their coarse meshes of k-points, the list's energies can be several meV off.", "The magnetic order is undecided, since the lowest states are too close to rank with confidence. The values are for one of them.", "This is the lowest state found from 15 collinear starts. The list's distances and energies, per Np or Ti atom, are from rougher runs with fewer k-points, on the structure relaxed from parallel spins. In the rougher runs, an opposed order at +0.1 meV per Np or Ti atom has a gap in r²SCAN that is 0.11 eV wider than parallel spins'. The list leaves out further states, from +12.1 up."]}}